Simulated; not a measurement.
{"formula": "Ba4SbP2", "space_group": "I-42d", "property": "magnetic ground state among collinear orders", "method": {"name": "r²SCAN+rVV10", "program": "dft", "known_error": "On metals with no moment on V to Ni or in an f shell in our tests, it told rightly whether a magnet has a net moment or is an antiferromagnet in 4 of 7, gave moments to 7 of 18 that have no magnetic order, and made weak magnets' moments several times too large. Its competing phases and elements may have used any of our builds. Put on one zero, their energies agreed within 0.13 meV per atom in nine of ten, but about one magnetic run in fifty ended in another state."}, "notes": ["The moments are spins alone, and a site's is that within a sphere whose radius is about 0.4 of its atom's shortest bond.", "The values with spin–orbit coupling rest on a further run, with no atom moved and the spins started along c. All the others leave it out."], "caution": "Some of these results are doubtful; see the notes after them.", "values": {"magnetic_order": "ferromagnetic", "kind_of_order_is_decided_in_this_method": false, "net_moment_μB_per_formula_unit": 0.55, "magnetisation_T": 0.026, "site_moments_μB": {"Sb": 0.14, "P": 0.12}, "spin_polarisation_at_fermi_level_percent": -34, "with_spin_orbit": {"net_spin_moment_μB_per_formula_unit": 0.0}, "without_it_on_the_same_k_points": {"net_spin_moment_μB_per_formula_unit": 0.39}, "list_of_orders": [{"order": "parallel spins", "energy_meV_per_magnetic_atom": 0}, {"order": "no moments", "energy_meV_per_magnetic_atom": 0.3}]}, "structure": {"cell": {"a": 10, "c": 9.927}, "sites": [["Ba", "16e", 0.0737, 0.1728, 0.3136], ["Sb", "4a", 0, 0, 0], ["P", "8d", 0.3747, 0.25, 0.125]], "relaxed_in": "r²SCAN+rVV10", "starting_structure": "a calculated one from the Alexandria database"}, "ground_state": {"method": "r²SCAN+rVV10", "program": "dft", "energy_above_hull_meV_per_atom": 85}, "notes_on_the_results": {"notes": ["By their coarse meshes of k-points, the list's energies can be several meV off.", "The polarisation is averaged over about 0.1 eV, and is negative since it favours the minority spin.", "The magnetic order is undecided, since the lowest states are too close to rank with confidence. One of them has no moments, and the values are for another. DFT often gives a metal weak moments that the real one lacks, so this one's may not be real.", "This is the lowest state found from four collinear starts. The list's distances and energies, per Sb or P atom, are from rougher runs with fewer k-points, on the structure relaxed from parallel spins. With the full k-points, and relaxed only where that promised a gain, the best other state lies 1.3 meV per Sb or P atom higher.", "Its states at the Fermi level have no value with spin–orbit coupling, since the ground state and the further runs with it and without it don't all have the same net moment, which may or may not be the coupling's doing.", "The moments vanish in a run with spin–orbit coupling, so the magnetic order that is given may exist only without it."]}}